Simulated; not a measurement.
{"formula": "MgHg2Cl6", "space_group": "P-1", "property": "orbital make-up of the electronic states", "method": {"name": "r²SCAN+rVV10, with Löwdin's projections of the states", "program": "our DFT code", "known_error": "In our tests on 61 crystals, our DFT code and VASP agreed within 0.05 eV on a centre and 1 point on a share nine times in ten, but another choice of orbitals often changes a share by 10 to 60% of itself, and typically moves a centre by 0.1 eV, or by 0.3 for an early metal's d and 0.7 for a metal's p."}, "notes": ["Our DFT code projects the states on free atoms' orbitals, made orthogonal by Löwdin's method, and our own script averages over energy, so counts and shares are approximate.", "A shell's centre is the mean energy of the middle 80% of its filled states, over all its element's atoms, and its marks are the means around their 10% and 90% points. Its count includes its share of the bonds, so a formally empty shell has one too.", "Energies are from the valence-band top, and states are counted down to −17 eV. A shell may have gaps between its marks, so its centre is a mean and needn't be a level. Weight in a distant band can pull a mark far out, and the centre too.", "The shares of the highest filled and the lowest empty state are means over any states that are degenerate with them. Those within 0.3 eV can differ, since a flatter band nearby can outweigh that state.", "These states are calculated without spin–orbit coupling, which would split Hg 5d.", "The remaining notes are on the crystal's structure and ground state.", "The gap of a halide in r²SCAN+rVV10 is typically 25 to 35% too narrow, by our tests."], "caution": "Some of these results are doubtful; see the notes after them.", "values": {"filled_shells": {"Hg 5d": {"electrons_per_atom": 9.9, "centre_eV": -5.3, "lower_mark_eV": -6.1, "upper_mark_eV": -3.5}, "Cl 3p": {"electrons_per_atom": 5.6, "centre_eV": -1.77, "lower_mark_eV": -4.2, "upper_mark_eV": -0.4}}, "shares_within_0.3_eV_of_the_valence_band_top_percent": {"Cl 3p": 86, "Hg 5d": 12, "the rest": 2}, "shares_within_0.3_eV_of_the_conduction_band_bottom_percent": {"Cl 3p": 29, "Hg 5d": 3, "the rest": 68}, "shares_of_the_highest_filled_state_percent": {"Cl 3p": 86, "Hg 5d": 12, "the rest": 3}, "shares_of_the_lowest_empty_state_percent": {"Cl 3p": 26, "Hg 5d": 3, "the rest": 71}}, "structure": {"cell": {"a": 3.794, "b": 6.454, "c": 9.373, "alpha": 78.9, "beta": 84, "gamma": 86.33}, "sites": [["Mg", "1a", 0, 0, 0], ["Hg", "2i", 0.3537, 0.4263, 0.3198], ["Cl", "2i", 0.0399, 0.3744, 0.8488], ["Cl", "2i", 0.2539, 0.7555, 0.5075], ["Cl", "2i", 0.4467, 0.1001, 0.1491]], "relaxed_in": "r²SCAN+rVV10", "starting_structure": "a calculated one from the Alexandria database"}, "ground_state": {"method": "r²SCAN+rVV10", "program": "our DFT code", "energy_above_hull_meV_per_atom": 35, "magnetic_order": "none"}, "notes_on_the_results": {"notes": ["The rest of the states lies in shells that aren't named, such as most elements' outer s, or in no orbital, as between the atoms. At the conduction-band bottom it is so large that the named shells are a poor description. Most metals' empty p shells aren't projected on, so their neighbours' counts and shares take in part of that weight."]}, "run_times": {"this_property": ["Our DFT code, r²SCAN+rVV10 single point with density of states (9 atoms, 84 k-points, 810-point k-mesh for the density of states): 27 s on 16 vCPUs (Intel Xeon)."]}}